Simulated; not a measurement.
{"formula": "Na3VB6O13", "space_group": "P2_12_12_1", "property": "relaxed structure and ground state", "method": {"name": "BLYP", "program": "dft", "in_general": "The crystal is relaxed with density functional theory in a plane-wave PAW code, using BLYP, a GGA functional, with spin. DFT starts from a learned potential's guess (PET-MAD or PET-OMat) where that lies near the starting structure, and from the starting structure too where the guess goes far. A few collinear magnetic orders are tried wherever a moment survives, and the relaxation keeps the starting symmetry unless such an order lowers it. All this is at 0 K, for perfectly ordered crystals, without zero-point energy, spin–orbit coupling, a Hubbard U or long-range dispersion forces."}, "values": {"volume_Å3_per_atom": 11.59, "density_g_per_cm3": 2.45, "formation_energy_eV_per_atom": -2.495, "band_gap_eV": 3.42, "least_direct_gap_eV": 3.42, "magnetic_order": "none"}, "structure": {"cell": {"a": 7.82, "b": 10.448, "c": 13.049}, "sites": [["Na", "4a", 0.1265, -0.0006, 0.0277], ["Na", "4a", 0.2318, 0.2992, 0.2558], ["Na", "4a", 0.2223, 0.7283, 0.2541], ["V", "4a", 0.0478, 0.9739, 0.7434], ["B", "4a", 0.0169, 0.6299, 0.0723], ["B", "4a", 0.0184, 0.3715, 0.0732], ["B", "4a", 0.1014, 0.0022, 0.2812], ["B", "4a", 0.2102, 0.2792, 0.5044], ["B", "4a", 0.2191, 0.7232, 0.4982], ["B", "4a", 0.2084, 0.5025, 0.9394], ["O", "4a", 0.0157, 0.8191, 0.7658], ["O", "4a", 0.0447, 0.1168, 0.3201], ["O", "4a", 0.0288, 0.051, 0.8536], ["O", "4a", 0.0387, 0.8879, 0.3185], ["O", "4a", 0.1269, 0.8346, 0.4909], ["O", "4a", 0.0876, 0.5004, 0.0334], ["O", "4a", 0.127, 0.1648, 0.4929], ["O", "4a", 0.1122, 0.5279, 0.8441], ["O", "4a", 0.1695, 0.3895, 0.4506], ["O", "4a", 0.1544, 0.723, 0.0725], ["O", "4a", 0.1567, 0.2787, 0.0735], ["O", "4a", 0.1987, 0.6202, 0.432], ["O", "4a", 0.2235, 0.0004, 0.2041]], "relaxed_in": "BLYP", "starting_structure": "a measured one from the Crystallography Open Database", "before_relaxation": {"space_group": "P2_12_12_1", "cell": {"a": 7.736, "b": 10.188, "c": 12.57}, "sites": [["Na", "4a", 0.1306, 0.0018, 0.0246], ["Na", "4a", 0.2315, 0.2884, 0.2622], ["Na", "4a", 0.236, 0.721, 0.2615], ["V", "4a", 0.0479, 0.9927, 0.7483], ["B", "4a", 0.0315, 0.6298, 0.0751], ["B", "4a", 0.0324, 0.3701, 0.0746], ["B", "4a", 0.096, 0.0005, 0.2776], ["B", "4a", 0.1987, 0.2742, 0.5053], ["B", "4a", 0.1994, 0.726, 0.5051], ["B", "4a", 0.225, 0.5015, 0.9411], ["O", "4a", 0.0269, 0.8519, 0.8116], ["O", "4a", 0.0315, 0.117, 0.3147], ["O", "4a", 0.0365, 0.1083, 0.8386], ["O", "4a", 0.0358, 0.884, 0.3163], ["O", "4a", 0.108, 0.8393, 0.4981], ["O", "4a", 0.11, 0.4998, 0.0392], ["O", "4a", 0.1118, 0.1585, 0.4954], ["O", "4a", 0.124, 0.5103, 0.8428], ["O", "4a", 0.1614, 0.3841, 0.4459], ["O", "4a", 0.1652, 0.7283, 0.0754], ["O", "4a", 0.1669, 0.2728, 0.077], ["O", "4a", 0.1709, 0.6195, 0.4392], ["O", "4a", 0.2247, 0.0007, 0.2017]]}}, "measured": ["The calculation began from the structure of COD 4502270 (Fan et al., Crystal Growth & Design, 2009, doi:10.1021/cg900877h)."], "notes_on_the_results": {"notes": ["Relaxed Na₃VB₆O₁₃: space group P2_12_12_1, 92 atoms in the primitive cell, 11.59 Å³ per atom, 2.45 g/cm³", "Neighbours: Na1 has 8 O at 2.42 to 2.99 Å. Na2 has 8 O (6 at 2.33 to 2.75 and 2 at 3.14 to 3.19 Å) [1 more O at 3.49 Å]. Na3 has 6 O (5 at 2.36 to 2.59 and 1 at 2.92 Å) [2 more O at 3.20 to 3.28 Å]. V has 4 O (2 at 1.66, 1 at 1.79 and 1 at 1.88 Å) [VO₄ tetrahedron, uneven bonds, angles 105 to 117°]. B1, B2 and B6 have 4 O at 1.45 to 1.55 Å. B3, B4 and B5 have 3 O at 1.37 to 1.39 Å. O1 has 1 V at 1.66 Å and 2 Na at 2.33 and 2.36 Å. O2, O4 and O9 have 2 B at 1.37 to 1.49 Å (122 to 123° apart) and 2 Na at 2.36 to 2.75 Å. O3 has 1 V at 1.66 Å and 2 Na at 2.46 and 3.14 Å. O5 and O7 have 2 B at 1.37 to 1.46 Å (131 to 132° apart) and 1 Na at 2.62 to 2.64 Å. O6 has 3 B (1 at 1.54 and 2 at 1.55 Å). O8 has 1 B at 1.48 Å, 1 V at 1.79 Å (B–O–V 147°) and 1 Na at 2.47 Å. O10 and O11 have 2 B at 1.38 to 1.45 Å (122 to 124° apart) and 2 Na (1 at 2.43 to 2.46 and 1 at 2.95 to 2.99 Å). O12 has 2 B at 1.39 and 1.48 Å (125° apart) and 2 Na at 2.59 and 2.89 Å. O13 has 1 B at 1.39 Å, 1 V at 1.88 Å (B–O–V 117°) and 2 Na at 2.42 and 2.92 Å. The shortest Na–B distance is 3.01 Å, Na–V 3.31 Å and Na–Na 3.63 Å.", "DFT ends in this structure both from the starting structure and from a learned potential's guess.", "Formation energy: −2.495 eV per atom, from bcc Na (space group Im-3m), bcc V (space group Im-3m), α-rhombohedral B (space group R-3m) and O₂ molecules.", "Magnetism: no moments survive from a start with parallel spins.", "Band gap (BLYP): 3.42 eV, direct, at Γ."]}, "run_times": {"this_calculation": ["The learned potential PET-OMat, first guess at the structure, which DFT may not use (92 atoms): 46 s on 4 vCPUs (AMD EPYC).", "BLYP single point, 3 runs (92 atoms): from 29 s (12 k-points, spin-polarised) to 51 s (54 k-points) on 16 vCPUs (Intel Xeon), summing to 1.8 min.", "BLYP relaxation, 2 runs (92 atoms): 26 s (8 k-points, 8 steps) and 40 s (12 k-points, 9 steps) on 16 vCPUs (Intel Xeon).", "BLYP single point with band energies, 2 runs (92 atoms, 12 k-points): 51 s (bands at 28 k-points) and 85 s (bands at 4 k-points) on 16 vCPUs (Intel Xeon).", "Together these used 86 vCPU-minutes."]}}